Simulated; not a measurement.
{"formula": "Zr2NiAu3Al2", "space_group": "P3m1", "property": "Mössbauer parameters", "of": {"nucleus": "197Au"}, "method": {"name": "r²SCAN", "program": "dft", "known_error": "Those of linear gold(I) were 11 to 38% too small, and those of square-planar gold(III) up to 1.9 mm/s off, most of all where the measured one is near zero."}, "notes": ["Spin–orbit coupling is left out, which can move the gradients at and beside Au. In our tests it moved some heavy elements' by next to nothing, and Bi's in Bi₂Se₃ by over half.", "The line was fitted to shifts from −1.47 to +2.45 mm/s, so one outside that range may be further off."], "structure": {"cell": {"a": 4.354, "c": 8.516}, "sites": [["Zr", "1a", 0, 0, 0], ["Zr", "1b", "1/3", "2/3", 0.4843], ["Ni", "1a", 0, 0, 0.3167], ["Au", "1a", 0, 0, 0.6401], ["Au", "1b", "1/3", "2/3", 0.1641], ["Au", "1b", "1/3", "2/3", 0.8335], ["Al", "1c", "2/3", "1/3", 0.2726], ["Al", "1c", "2/3", "1/3", 0.7339]], "relaxed_in": "r²SCAN", "starting_structure": "a calculated one from the Open Quantum Materials Database"}, "values": {"sites": {"Au1": {"isomer_shift_mm_per_s": null, "quadrupole_splitting_mm_per_s": -0.16, "Vzz_1e21_V_per_m2": -1.53, "asymmetry": 0, "Vzz_axis": "along c (towards a neighbouring Ni)"}, "Au2": {"isomer_shift_mm_per_s": null, "quadrupole_splitting_mm_per_s": 0.63, "Vzz_1e21_V_per_m2": 5.91, "asymmetry": 0, "Vzz_axis": "along c (along its bonds to Au and Zr)"}, "Au3": {"isomer_shift_mm_per_s": null, "quadrupole_splitting_mm_per_s": -0.17, "Vzz_1e21_V_per_m2": -1.59, "asymmetry": 0, "Vzz_axis": "along c (towards a neighbouring Au)"}}}, "ground_state": {"method": "r²SCAN", "program": "dft", "energy_above_hull_meV_per_atom": 52, "magnetic_order": "none"}, "notes_on_the_results": {"notes": ["The parameters are for atoms at rest. Velocities are for the γ ray of 77.3 keV. The splitting has the sign of eQVzz, for the ground level's tabulated quadrupole moment Q of +547 mb (Stone, IAEA, INDC(NDS)-0833, 2021). A site's number counts its element's sites in the structure's order.", "At Au1 the isomer shift comes out as +4.51 mm/s.", "At Au2 the isomer shift comes out as +4.59 mm/s.", "At Au3 the isomer shift comes out as +4.31 mm/s.", "By Löwdin's projections in the DFT code, Au1's d orbitals hold 9.54 electrons, and dxy + dx²−y² − (dxz + dyz)/2 − dz² is −0.01, with z along the axis of Vzz; Au2's d orbitals hold 9.49 electrons, and dxy + dx²−y² − (dxz + dyz)/2 − dz² is +0.02, with z along the axis of Vzz; Au3's d orbitals hold 9.54 electrons, and dxy + dx²−y² − (dxz + dyz)/2 − dz² is +0.01, with z along the axis of Vzz. These counts move charge from anions to cations, so they compare only between sites with like neighbours, and to about 0.03 electron. A positive imbalance makes Vzz more positive, but uneven p orbitals, which aren't counted, often outweigh it.", "The isomer shift is against a source in Pt, from the density at the nucleus by a straight line that is fitted to the measured shifts of 12 sites. It misses those by nearly a fifth of their range, so the shift isn't given as a value."]}, "run_times": {"this_property": ["r²SCAN single point with electric field gradients (8 atoms, 3,630 k-points): 1.9 min on 4 vCPUs (Intel Xeon).", "r²SCAN single point with electric field gradients on a coarser k-mesh as a check (8 atoms, 1,800 k-points): 96 s on 4 vCPUs (Intel Xeon).", "r²SCAN single point (8 atoms, 882 k-points): 48 s on 4 vCPUs (AMD EPYC).", "Together these used 17 vCPU-minutes."]}}